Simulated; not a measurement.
{"material": "amorphous Ge₂₈Se₄₆Te₂₆", "family": "infrared chalcogenide glasses", "design": {"base": "Se", "second": "Ge", "second_percent": 28, "third": "Te", "third_percent": 26, "fourth": null, "fourth_percent": 0}, "nominal_atomic_percent": {"Ge": 28.0, "Se": 46.0, "Te": 26.0}, "method": "One cell of this glass, which learned potentials quenched from the melt and DFT then relaxed. One cell's values scatter about the glass's. The melts were cooled under a load, which was chosen to bring six trial glasses near their measured densities. So fast a quench leaves more disorder than a real glass has, and the composition may really crystallise or unmix. VASP then calculated the cells in r²SCAN+rVV10 at one k-point, without spin. A cell counts as relaxed if no force is over 0.15 eV/Å. A learned potential proposes how the ions follow a strain or a field, and directions in which it slides are pinned. That can leave one cell's modulus a fifth too high. The moduli are Voigt's averages, an upper bound. Neighbours are counted within 0.4 Å of the sum of their covalent radii but not across four-membered rings, and their means are over the atoms. The mean bond length averages each kind of bond's median. The formation energy is from the elements' crystals and molecules, whose runs had their own cutoff and k-meshes, with no correction. The electrons' responses are plain r²SCAN's. The spectrum is of independent electrons on a finer mesh, with the empty bands raised by HSE06's shift. Tauc's line is fitted where α is 100,000 to 400,000 per cm. The index is at 1550 nm, from that spectrum alone. The index leaves out the defects' absorption, below the Tauc gap or under 0.25 eV in r²SCAN. A nearly gapless cell's index can be a fifth from the others'.", "check_against_measurements": {"summary": "Against measurements on chalcogenide films and glasses, this method's mean error, and its root-mean-square error in a change, were: density 3% low and 4% (32 cases, and 1 with no value); Young's modulus 14% low and 20% (32 cases); index 7% high and 11% (18 cases); dielectric constant κ 4% high and 24% (8 cases, and 2 with no value); Tauc gap 22% low and 29% (27 cases). Over amorphous materials of all sorts, they were 1% high and 2% for 50 bond lengths, and 1% high and 13% for 53 coordination numbers. Between like materials the Tauc gap did no better than predicting no change. There were too few cases to judge dielectric constant κ. No formation energy or thermal conductivity was compared.", "properties": {"density": {"bar": "met", "least_change_taken_as_resolved": "10%"}, "Young's modulus": {"bar": "missed, with an error in a change of 20%, against a bar of 13% and 44% for predicting no change", "least_change_taken_as_resolved": "22%"}, "refractive index": {"bar": "missed, with an error in a change of 11%, against a bar of 3.5% and 22% for predicting no change", "least_change_taken_as_resolved": "13%"}, "mean bond length": {"bar": "missed, with an error in a change of 2.7% among films, against a bar of 2% and 22% for predicting no change", "least_change_taken_as_resolved": "4%"}, "mean coordination number": {"bar": "missed, with an error in a change of 13% (15% among films), against a bar of 10% and 69% for predicting no change", "least_change_taken_as_resolved": "17%"}}, "failed": {"Tauc gap, between like materials": "an error in a change of 29%, against a bar of 9% and 24% for predicting no change"}}, "atoms_in_the_cell": {"Ge": 28, "Se": 46, "Te": 26}, "density_g_per_cm3": 4.678, "youngs_modulus_gpa": 17.267, "mean_coordination": 2.56, "mean_bond_length_angstrom": 2.472, "formation_energy_ev_per_atom": -0.098, "bulk_modulus_gpa": 12.463, "shear_modulus_gpa": 6.803, "failures": [], "structure_from_the_learned_potential": {"cubic_cell_side_angstrom": 14.644, "positions_angstrom": {"Ge": [[13.401, 6.077, 4.384], [6.3, 1.908, 7.03], [12.173, 9.316, 2.898], [9.788, 13.488, 0.116], [0.328, 2.223, 3.526], [14.503, 12.09, 1.394], [1.261, 12.035, 12.698], [3.566, 7.405, 2.387], [3.517, 0.96, 5.186], [5.346, 4.935, 12.425], [1.518, 0.371, 10.402], [2.932, 4.28, 4.291], [6.527, 13.638, 13.456], [9.025, 5.096, 12.367], [2.692, 0.413, 13.609], [6.452, 14.156, 4.066], [13.881, 12.553, 8.485], [3.313, 7.44, 6.068], [13.113, 1.741, 8.993], [12.52, 3.821, 11.696], [11.741, 3.08, 2.932], [4.789, 13.966, 2.121], [3.096, 6.919, 13.281], [9.292, 6.981, 2.718], [2.173, 13.699, 2.67], [7.061, 4.604, 9.44], [6.777, 11.627, 0.218], [3.303, 12.093, 9.804]], "Se": [[6.924, 0.678, 8.935], [4.444, 8.451, 7.896], [5.15, 3.636, 10.441], [7.493, 3.975, 7.197], [5.22, 0.614, 0.033], [0.132, 14.128, 12.112], [8.585, 0.06, 13.06], [3.657, 0.702, 11.233], [9.315, 12.393, 8.549], [5.773, 12.802, 11.326], [12.648, 14.445, 7.669], [1.226, 6.922, 11.824], [3.91, 2.097, 7.214], [11.904, 1.631, 11.041], [3.492, 8.939, 4.204], [7.307, 1.556, 4.913], [12.757, 1.565, 4.414], [5.043, 7.241, 11.925], [1.327, 0.082, 4.787], [8.833, 7.499, 12.483], [3.948, 2.333, 3.277], [3.126, 12.641, 13.934], [14.193, 8.281, 3.482], [0.714, 2.362, 9.442], [9.767, 0.089, 2.122], [1.615, 11.387, 2.837], [14.433, 3.624, 13.097], [1.05, 3.623, 5.529], [3.593, 4.66, 13.999], [7.248, 4.327, 13.736], [4.592, 13.492, 5.402], [8.206, 12.544, 4.416], [9.079, 11.294, 0.623], [14.331, 10.84, 14.009], [11.081, 4.644, 13.444], [11.876, 13.493, 13.694], [0.362, 14.425, 1.229], [6.821, 6.952, 9.387], [13.214, 4.779, 2.238], [5.243, 11.604, 2.007], [9.99, 3.797, 4.392], [1.519, 13.464, 8.54], [9.105, 3.892, 10.369], [2.062, 5.579, 2.508], [6.027, 9.777, 13.627], [1.836, 10.515, 10.989]], "Te": [[12.814, 11.22, 10.523], [12.244, 11.896, 2.584], [10.773, 12.822, 11.384], [10.578, 9.553, 4.941], [7.342, 8.68, 2.809], [14.069, 10.932, 6.464], [0.344, 8.996, 8.276], [8.152, 4.644, 2.774], [7.084, 10.609, 11.468], [12.688, 5.49, 9.673], [11.107, 8.231, 11.672], [10.991, 7.947, 0.995], [12.267, 3.726, 7.568], [5.934, 6.719, 1.429], [6.717, 11.785, 8.085], [10.649, 2.129, 0.787], [2.537, 8.731, 0.417], [9.343, 0.308, 8.24], [10.635, 6.78, 4.962], [7.028, 10.651, 5.612], [4.81, 5.427, 5.606], [10.427, 9.11, 9.082], [0.867, 6.755, 6.832], [14.469, 6.057, 13.76], [8.933, 7.13, 7.922], [3.734, 10.844, 7.416]]}}, "structure_relaxed_by_dft": {"cubic_cell_side_angstrom": 14.72, "positions_angstrom": {"Ge": [[13.622, 6.196, 4.502], [6.404, 1.856, 7.063], [12.224, 9.372, 2.879], [9.814, 13.587, 0.057], [0.355, 2.271, 3.579], [14.641, 12.118, 1.367], [1.308, 12.029, 12.698], [3.696, 7.334, 2.426], [3.613, 0.928, 5.248], [5.342, 4.943, 12.429], [1.607, 0.337, 10.515], [2.956, 4.306, 4.449], [6.513, 13.616, 13.461], [8.994, 5.224, 12.434], [2.723, 0.351, 13.713], [6.429, 14.197, 4.112], [14.06, 12.633, 8.677], [3.553, 7.68, 6.147], [13.298, 1.779, 9.174], [12.591, 3.88, 11.881], [11.819, 3.107, 3.078], [4.818, 13.99, 2.139], [3.072, 6.907, 13.346], [9.375, 6.976, 2.872], [2.231, 13.764, 2.719], [7.096, 4.689, 9.415], [6.805, 11.627, 0.155], [3.292, 11.876, 9.497]], "Se": [[7.11, 0.629, 8.98], [4.739, 9.066, 7.675], [5.262, 3.601, 10.453], [7.597, 3.923, 7.221], [5.244, 0.536, 0.029], [0.169, 14.134, 12.159], [8.551, 0.029, 13.103], [3.741, 0.669, 11.341], [9.68, 12.593, 8.114], [5.63, 12.79, 11.377], [12.847, 14.564, 7.847], [1.057, 7.055, 12.086], [3.998, 2.022, 7.307], [12.025, 1.681, 11.192], [3.61, 8.978, 4.132], [7.423, 1.474, 4.938], [12.879, 1.563, 4.505], [4.955, 7.227, 11.892], [1.397, 0.1, 4.801], [8.785, 7.607, 12.608], [4.055, 2.408, 3.414], [3.124, 12.628, 14.009], [14.27, 8.416, 3.515], [0.815, 2.4, 9.708], [9.802, 0.061, 2.11], [1.66, 11.453, 2.861], [14.436, 3.676, 13.364], [1.056, 3.584, 5.623], [3.572, 4.634, 13.986], [7.234, 4.303, 13.734], [4.625, 13.471, 5.477], [8.133, 12.516, 4.331], [9.128, 11.376, 0.557], [14.425, 10.896, 14.056], [11.032, 4.716, 13.537], [11.903, 13.717, 13.684], [0.412, 14.461, 1.27], [6.636, 7.005, 9.191], [13.255, 4.839, 2.363], [5.248, 11.643, 1.952], [10.101, 3.884, 4.568], [1.638, 13.607, 8.575], [9.245, 4.252, 10.317], [2.128, 5.567, 2.615], [6.034, 9.755, 13.68], [1.732, 10.551, 10.917]], "Te": [[12.865, 11.206, 10.61], [12.339, 11.942, 2.479], [10.906, 12.89, 11.4], [10.618, 9.633, 4.905], [7.418, 8.685, 2.969], [14.002, 11.168, 6.479], [13.853, 8.761, 7.798], [8.165, 4.674, 2.969], [7.023, 10.612, 11.478], [13.381, 5.364, 9.805], [11.05, 7.922, 11.453], [11.019, 7.942, 1.05], [12.357, 3.781, 7.802], [6.109, 6.742, 1.485], [7.306, 11.874, 8.222], [10.678, 2.194, 0.919], [2.623, 8.667, 0.485], [9.528, 0.547, 8.418], [10.82, 6.846, 5.087], [6.776, 10.841, 5.644], [4.819, 5.465, 5.811], [10.164, 9.147, 9.148], [1.096, 7.017, 6.817], [14.45, 6.119, 14.039], [8.719, 7.297, 7.702], [2.805, 10.732, 7.117]]}}, "run_times": ["melt and quench on a learned NEP in LAMMPS, and an anneal on PET-MAD-S 1.6, 6 runs (100 atoms): 914 to 1,133 s each on 4 vCPUs (AMD EPYC).", "r²SCAN+rVV10 relaxation in VASP, 6 runs (100 atoms): 544 to 2,265 s each on 16 vCPUs (AMD EPYC, Intel Xeon).", "r²SCAN response to a field in VASP, 3 runs (100 atoms): 1,851 to 3,055 s each on 16 vCPUs (AMD EPYC, Intel Xeon).", "r²SCAN+rVV10 force constants in VASP, 3 runs (100 atoms): 550 to 769 s each on 16 vCPUs (AMD EPYC, Intel Xeon).", "r²SCAN+rVV10 elastic constants in VASP, 6 runs (100 atoms): 871 to 1,412 s each on 16 vCPUs (AMD EPYC, Intel Xeon).", "HSE06 levels in VASP, 4 runs (100 atoms): 195 to 344 s each on 16 vCPUs (AMD EPYC, Intel Xeon).", "r²SCAN optical spectrum in VASP, 4 runs (100 atoms): 481 to 797 s each on 16 vCPUs (AMD EPYC, Intel Xeon).", "r²SCAN response to a field in VASP, with no result: 96 s on 16 vCPUs (AMD EPYC)."]}